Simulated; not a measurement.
{"series": "The ions of SiFₙ(OH)2, in the gas", "what_changes": "the number of F ligands, n", "about": "These values are gathered from the members' own records, and the series may have further members that aren't given here. A pair of members is compared in the methods that have both. The methods disagree on it if two put it in opposite orders, each by more than any stated margin, and it's otherwise too close to tell if one is within that margin. Signs are counted likewise. A percentage is null where the mean size is within the margin. Agreement between methods doesn't show that they're right.", "quantities": [{"quantity": "the vertical ionisation energy, in eV", "methods_and_checks": ["Single points in PySCF, in a triple-zeta basis with diffuse functions (quadruple zeta for CCSD(T)), on ωB97X-D3(BJ) structures, with a shared spin–orbit shift and, unless the value is vertical, zero-point energy. A member may never have been made. The check that follows covers only the members that are marked as within it. On 58 measured vertical ionisation energies of main-group molecules (all closed-shell, and mostly halides, hydrides and organics), ωB97M-V is off by a mean of 0.14 eV (1.3%), which passes the limit of 3% that was set beforehand, as do its trends."], "members": [{"member": "Si(OH)2", "ωB97M-V": 9.74, "PBE0-D3(BJ)": 9.58, "r²SCAN-D4": 9.42, "B2GP-PLYP-D3(BJ)": 9.63, "CCSD(T)": 9.77}, {"member": "SiF(OH)2", "ωB97M-V": 8.82, "PBE0-D3(BJ)": 9.04, "r²SCAN-D4": 8.98, "B2GP-PLYP-D3(BJ)": 8.95, "CCSD(T)": 8.95}, {"member": "SiF2(OH)2", "ωB97M-V": 13.04, "PBE0-D3(BJ)": 12.69, "r²SCAN-D4": 12.3, "B2GP-PLYP-D3(BJ)": 13.13, "CCSD(T)": 13.38}], "agreement": {"margin": 0.05, "all methods": {"on_each_member's_sign": {"agree": 3, "disagree": 0}, "on_each_pair's_order": {"agree": 3, "disagree": 0}}, "PBE0-D3(BJ) against ωB97M-V": {"on_each_member's_sign": {"agree": 3, "disagree": 0}, "on_each_pair's_order": {"agree": 3, "disagree": 0}, "mean_difference": -0.0967, "mean_absolute_difference_as_percent_of_the_mean_size": 2.3, "mean_absolute_difference_in_changes_between_members_as_percent_of_their_mean_size": 13.5}, "r²SCAN-D4 against ωB97M-V": {"on_each_member's_sign": {"agree": 3, "disagree": 0}, "on_each_pair's_order": {"agree": 3, "disagree": 0}, "mean_difference": -0.3, "mean_absolute_difference_as_percent_of_the_mean_size": 3.9, "mean_absolute_difference_in_changes_between_members_as_percent_of_their_mean_size": 21.3}, "B2GP-PLYP-D3(BJ) against ωB97M-V": {"on_each_member's_sign": {"agree": 3, "disagree": 0}, "on_each_pair's_order": {"agree": 3, "disagree": 0}, "mean_difference": 0.0367, "mean_absolute_difference_as_percent_of_the_mean_size": 1.0, "mean_absolute_difference_in_changes_between_members_as_percent_of_their_mean_size": 5.7}, "CCSD(T) against ωB97M-V": {"on_each_member's_sign": {"agree": 3, "disagree": 0}, "on_each_pair's_order": {"agree": 3, "disagree": 0}, "mean_difference": 0.167, "mean_absolute_difference_as_percent_of_the_mean_size": 1.6, "mean_absolute_difference_in_changes_between_members_as_percent_of_their_mean_size": 7.3}}}, {"quantity": "the adiabatic ionisation energy, in eV", "methods_and_checks": ["Single points in PySCF, in a triple-zeta basis with diffuse functions (quadruple zeta for CCSD(T)), on ωB97X-D3(BJ) structures, with a shared spin–orbit shift and, unless the value is vertical, zero-point energy. A member may never have been made. Each ion has the lowest form that any start reached. Other isomers weren't searched for, and may lie lower. The check that follows covers only the members that are marked as within it. On 34 measured adiabatic ionisation energies of main-group molecules (mostly small hydrides, halides and alkyls, and none of Ga, In, Sn or Zn), ωB97M-V is off by a mean of 0.16 eV (1.6%), which passes the limit of 3% that was set beforehand, as do its trends."], "members": [{"member": "Si(OH)2", "ωB97M-V": 9.12, "PBE0-D3(BJ)": 8.94, "r²SCAN-D4": 8.79, "B2GP-PLYP-D3(BJ)": 8.99, "CCSD(T)": 9.14}, {"member": "SiF(OH)2", "ωB97M-V": 7.32, "PBE0-D3(BJ)": 7.54, "r²SCAN-D4": 7.57, "B2GP-PLYP-D3(BJ)": 7.4, "CCSD(T)": 7.41}, {"member": "SiF2(OH)2", "ωB97M-V": 11.96, "PBE0-D3(BJ)": 11.74, "r²SCAN-D4": 11.54, "B2GP-PLYP-D3(BJ)": 12.04, "CCSD(T)": 12.21}], "agreement": {"margin": 0.05, "all methods": {"on_each_member's_sign": {"agree": 3, "disagree": 0}, "on_each_pair's_order": {"agree": 3, "disagree": 0}}, "PBE0-D3(BJ) against ωB97M-V": {"on_each_member's_sign": {"agree": 3, "disagree": 0}, "on_each_pair's_order": {"agree": 3, "disagree": 0}, "mean_difference": -0.06, "mean_absolute_difference_as_percent_of_the_mean_size": 2.2, "mean_absolute_difference_in_changes_between_members_as_percent_of_their_mean_size": 9.5}, "r²SCAN-D4 against ωB97M-V": {"on_each_member's_sign": {"agree": 3, "disagree": 0}, "on_each_pair's_order": {"agree": 3, "disagree": 0}, "mean_difference": -0.167, "mean_absolute_difference_as_percent_of_the_mean_size": 3.5, "mean_absolute_difference_in_changes_between_members_as_percent_of_their_mean_size": 14.4}, "B2GP-PLYP-D3(BJ) against ωB97M-V": {"on_each_member's_sign": {"agree": 3, "disagree": 0}, "on_each_pair's_order": {"agree": 3, "disagree": 0}, "mean_difference": 0.01, "mean_absolute_difference_as_percent_of_the_mean_size": 1.0, "mean_absolute_difference_in_changes_between_members_as_percent_of_their_mean_size": 4.5}, "CCSD(T) against ωB97M-V": {"on_each_member's_sign": {"agree": 3, "disagree": 0}, "on_each_pair's_order": {"agree": 3, "disagree": 0}, "mean_difference": 0.12, "mean_absolute_difference_as_percent_of_the_mean_size": 1.3, "mean_absolute_difference_in_changes_between_members_as_percent_of_their_mean_size": 5.0}}}, {"quantity": "the peak of the total cross section for ionisation by electrons, in Å²", "methods_and_checks": ["The binary-encounter-Bethe (BEB) model, on PySCF's Hartree–Fock orbitals with its threshold moved to DFT's ionisation energy, or on G₀W₀'s levels from ωB97X-D3(BJ). Both have core potentials beyond Ne. On 13 measured peak cross sections of main-group molecules (etchants, CO2 and halides of Si, Ga, Ge and Sn), BEB on Hartree–Fock's levels is off by a mean of 1.54 Å² (20.6%), and it misses the limits that were set beforehand (20% in values, 50% in their differences, and 85% of those with the right sign). On those 13, BEB on G₀W₀'s levels is off by 22.7%, and misses the limits too. On 7 more (alcohols, oxides of nitrogen and C2H2), which are too few to judge, the two are off by 12.5% and 20.6%, or 16.1% and 19.5% with a rough value for SiMe4."], "members": [{"member": "Si(OH)2", "BEB on Hartree–Fock's levels": 6.37, "BEB on G₀W₀'s levels": 7.09}, {"member": "SiF(OH)2", "BEB on Hartree–Fock's levels": 6.77, "BEB on G₀W₀'s levels": 7.71}, {"member": "SiF2(OH)2", "BEB on Hartree–Fock's levels": 7.19, "BEB on G₀W₀'s levels": 8.24}], "agreement": {"BEB on G₀W₀'s levels against BEB on Hartree–Fock's levels": {"on_each_member's_sign": {"agree": 3, "disagree": 0}, "on_each_pair's_order": {"agree": 3, "disagree": 0}, "mean_difference": 0.903, "mean_absolute_difference_as_percent_of_the_mean_size": 13.3, "mean_absolute_difference_in_changes_between_members_as_percent_of_their_mean_size": 40.2}}}, {"quantity": "the mean static electronic polarisability, in Å³", "methods_and_checks": ["ωB97M-V without its VV10 term, in PySCF, with all electrons in x2c-TZVPPall and diffuse functions. The polarisability is the electronic part alone, from the dipole in small static fields. The check that follows covers only the members that are marked as within it. On 16 measured polarisabilities (of hydrides, halides, three metallocenes and OsO4), ωB97M-V is off by a mean of 0.31 Å³ (3.6%), which passes the limit of 6% that was set beforehand, as do its trends."], "members": [{"member": "Si(OH)2", "ωB97M-V": 5.88}, {"member": "SiF(OH)2", "ωB97M-V": 5.6}, {"member": "SiF2(OH)2", "ωB97M-V": 4.61}]}]}